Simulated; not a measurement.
{"material": "amorphous Hf₄₆Zr₃₆Al₁₈ oxynitride with 13% N", "family": "amorphous high-κ oxides", "design": {"base": "Hf", "second": "Zr", "second_percent": 36, "third": "Al", "third_percent": 18, "fourth": null, "fourth_percent": 0, "nitrogen": 13}, "nominal_atomic_percent": {"Al": 6.44, "Hf": 16.47, "N": 8.35, "O": 55.86, "Zr": 12.89}, "method": "One cell of this glass, which learned potentials quenched from the melt and DFT then relaxed. One cell's values scatter about the glass's. Springs kept the hot anions from pairing. So fast a quench leaves more disorder than a real glass has, and the composition may really crystallise or unmix. VASP then calculated the cells in r²SCAN+rVV10 at one k-point, without spin. A cell counts as relaxed if no force is over 0.15 eV/Å. A learned potential proposes how the ions follow a strain or a field, and directions in which it slides are pinned. That can leave one cell's modulus a fifth too high. The moduli are Voigt's averages, an upper bound. Neighbours are counted within 1.32 times the cation's usual distance to its three nearest anions, and their means are over the cations. The mean bond length averages each kind of bond's median. The formation energy is from the elements' crystals and molecules, whose runs had their own cutoff and k-meshes, with no correction. The electrons' responses are plain r²SCAN's. The spectrum is of independent electrons on a finer mesh, with the empty bands raised by HSE06's shift. Tauc's line is fitted where α is 30,000 to 200,000 per cm, and no gap is given where it ends well below the cells' lowest transitions. The index is at 633 nm, from ε∞ in a finite field, with that spectrum's dispersion.", "check_against_measurements": {"summary": "Against measurements on dense films and bulk glasses of oxides and oxynitrides, this method's mean error, and its root-mean-square error in a change, were: density 1% low and 5% (45 cases); Young's modulus 18% low and 21% (29 cases); index 1% high and 3% (34 cases); dielectric constant κ 3% low and 37% (76 cases); Tauc gap 13% low and 23% (31 cases, and 1 with no value). Over amorphous materials of all sorts, they were 1% high and 2% for 50 bond lengths, and 1% high and 13% for 53 coordination numbers. No formation energy or thermal conductivity was compared.", "properties": {"density": {"bar": "met", "least_change_taken_as_resolved": "12%"}, "Young's modulus": {"bar": "missed, with an error in a change of 21% (23% among films), against a bar of 11% and 64% for predicting no change", "least_change_taken_as_resolved": "26%"}, "refractive index": {"bar": "missed, with an error in a change of 4.1% among films, against a bar of 3.5% and 19% for predicting no change", "least_change_taken_as_resolved": "7%"}, "dielectric constant κ": {"bar": "missed, with an error in a change of 37% (45% among films), against a bar of 15% and 90% for predicting no change", "least_change_taken_as_resolved": "57%"}, "Tauc gap": {"bar": "missed, with an error in a change of 23%, against a bar of 9% and 39% for predicting no change", "least_change_taken_as_resolved": "26%"}, "mean bond length": {"bar": "missed, with an error in a change of 2.7% among films, against a bar of 2% and 22% for predicting no change", "least_change_taken_as_resolved": "4%"}, "mean coordination number": {"bar": "missed, with an error in a change of 13% (15% among films), against a bar of 10% and 69% for predicting no change", "least_change_taken_as_resolved": "17%"}}}, "known_limit": "In the comparison with measurements, five of nine films with much La or Zr had a calculated κ of 1.6 to 1.8 times the measured one, though two of LaLuO₃ had a third too little. So a rise in κ that comes from adding either may not be real.", "atoms_in_the_cell": {"Al": 6, "Hf": 16, "N": 8, "O": 55, "Zr": 13}, "density_g_per_cm3": 6.916, "youngs_modulus_gpa": 129.564, "mean_coordination": 5.743, "mean_bond_length_angstrom": 2.079, "formation_energy_ev_per_atom": -3.323, "static_dielectric_constant": 19.6, "refractive_index": 2.131, "tauc_gap_ev": 4.431, "bulk_modulus_gpa": 121.157, "shear_modulus_gpa": 49.012, "electronic_dielectric_constant": 4.373, "hse06_gap_between_levels_at_gamma_ev": 4.484, "failures": [], "structure_from_the_learned_potential": {"cubic_cell_side_angstrom": 10.776, "positions_angstrom": {"Al": [[9.896, 3.956, 2.574], [8.441, 9.693, 4.034], [9.964, 6.762, 0.976], [7.76, 2.83, 0.131], [6.822, 4.132, 5.074], [0.473, 6.761, 8.804]], "Hf": [[2.59, 6.325, 0.017], [1.769, 2.039, 0.558], [3.304, 6.598, 6.935], [9.113, 5.91, 7.062], [3.046, 0.557, 3.652], [9.995, 0.483, 10.144], [1.338, 0.051, 8.144], [3.864, 3.611, 5.605], [1.03, 8.918, 4.642], [3.266, 7.05, 3.701], [6.771, 3.849, 8.051], [10.319, 1.087, 2.962], [6.444, 3.862, 2.367], [6.54, 6.153, 10.119], [7.831, 8.785, 0.936], [4.272, 0.939, 8.204]], "N": [[0.73, 3.232, 1.971], [2.836, 4.569, 7.09], [6.111, 2.373, 0.875], [6.735, 9.636, 4.956], [5.424, 10.63, 9.836], [9.802, 8.596, 4.752], [1.045, 10.713, 3.637], [0.262, 0.654, 1.106]], "O": [[4.775, 7.775, 7.941], [0.709, 1.967, 9.577], [10.104, 7.645, 7.809], [6.128, 9.875, 1.538], [3.527, 9.398, 4.152], [4.549, 1.713, 6.137], [3.141, 10.01, 8.501], [10.724, 5.159, 8.226], [5.264, 4.853, 9.023], [2.422, 1.683, 7.647], [7.772, 7.04, 5.832], [7.771, 9.232, 7.672], [2.747, 8.486, 0.295], [7.72, 8.254, 2.973], [6.421, 8.178, 10.308], [9.06, 0.295, 5.292], [7.574, 5.049, 3.735], [8.185, 4.12, 6.46], [4.747, 7.212, 5.461], [9.975, 5.74, 2.429], [8.453, 9.97, 10.243], [1.61, 8.055, 2.872], [3.543, 1.683, 10.177], [3.004, 5.161, 4.441], [4.879, 7.443, 2.704], [2.917, 0.348, 1.623], [2.198, 6.997, 8.65], [5.57, 2.408, 8.83], [2.701, 2.47, 4.281], [5.661, 10.496, 7.223], [10.02, 5.765, 5.306], [5.241, 3.841, 3.924], [0.903, 9.768, 6.532], [7.275, 2.435, 4.664], [2.677, 5.837, 1.954], [9.951, 0.19, 8.046], [2.108, 7.422, 5.572], [0.029, 2.748, 6.857], [5.648, 4.335, 6.378], [7.406, 6.047, 8.223], [4.447, 6.716, 10.387], [3.514, 2.98, 1.546], [8.743, 10.715, 2.621], [10.084, 8.509, 1.299], [5.108, 0.604, 3.443], [9.85, 2.838, 4.013], [0.767, 9.883, 9.876], [8.279, 6.781, 0.458], [8.365, 1.652, 9.815], [0.459, 6.556, 10.569], [5.743, 4.983, 0.945], [8.473, 3.372, 1.666], [2.525, 4.286, 10.131], [7.472, 1.671, 7.174], [7.662, 4.213, 9.868]], "Zr": [[9.572, 9.386, 6.771], [9.169, 2.249, 5.917], [4.984, 0.709, 0.915], [1.363, 3.567, 8.087], [2.431, 3.994, 2.828], [4.407, 8.711, 9.715], [4.563, 3.562, 10.402], [1.188, 9.451, 1.262], [7.19, 0.129, 8.741], [8.88, 6.711, 4.049], [5.523, 9.184, 3.337], [6.255, 0.855, 5.462], [6.238, 8.236, 6.512]]}}, "structure_relaxed_by_dft": {"cubic_cell_side_angstrom": 10.765, "positions_angstrom": {"Al": [[9.885, 3.956, 2.585], [8.447, 9.705, 4.006], [9.942, 6.741, 0.954], [7.762, 2.829, 0.14], [6.812, 4.144, 5.067], [0.484, 6.793, 8.773]], "Hf": [[2.573, 6.299, 0.009], [1.784, 2.011, 0.566], [3.324, 6.595, 6.906], [9.109, 5.914, 7.053], [3.045, 0.558, 3.667], [9.98, 0.463, 10.148], [1.32, 0.073, 8.138], [3.863, 3.601, 5.609], [1.041, 8.93, 4.645], [3.244, 7.045, 3.678], [6.774, 3.822, 8.032], [10.327, 1.116, 2.954], [6.442, 3.847, 2.378], [6.519, 6.133, 10.094], [7.799, 8.754, 0.926], [4.258, 0.939, 8.188]], "N": [[0.705, 3.164, 1.993], [2.832, 4.565, 7.086], [6.116, 2.354, 0.881], [6.765, 9.628, 4.961], [5.412, 10.603, 9.828], [9.801, 8.604, 4.726], [1.053, 10.753, 3.679], [0.291, 0.614, 1.106]], "O": [[4.778, 7.762, 7.926], [0.729, 1.922, 9.572], [10.091, 7.659, 7.782], [6.102, 9.834, 1.548], [3.503, 9.372, 4.141], [4.536, 1.697, 6.132], [3.122, 10.008, 8.497], [10.717, 5.181, 8.223], [5.259, 4.822, 9.001], [2.422, 1.695, 7.638], [7.795, 7.058, 5.837], [7.766, 9.232, 7.69], [2.737, 8.457, 0.288], [7.708, 8.255, 2.971], [6.391, 8.152, 10.307], [9.051, 0.313, 5.27], [7.565, 5.062, 3.734], [8.184, 4.129, 6.443], [4.765, 7.244, 5.426], [9.973, 5.733, 2.414], [8.42, 9.96, 10.246], [1.581, 8.047, 2.862], [3.554, 1.673, 10.175], [3.023, 5.163, 4.446], [4.847, 7.437, 2.657], [2.932, 0.356, 1.641], [2.214, 6.992, 8.618], [5.578, 2.377, 8.82], [2.712, 2.477, 4.27], [5.654, 10.479, 7.212], [10.033, 5.773, 5.297], [5.233, 3.842, 3.927], [0.889, 9.771, 6.526], [7.256, 2.451, 4.649], [2.653, 5.829, 1.948], [9.93, 0.189, 8.049], [2.119, 7.42, 5.557], [0.023, 2.744, 6.883], [5.641, 4.352, 6.373], [7.395, 6.04, 8.21], [4.423, 6.681, 10.345], [3.496, 2.996, 1.544], [8.741, 10.724, 2.595], [10.052, 8.485, 1.284], [5.117, 0.584, 3.467], [9.838, 2.864, 4.031], [0.74, 9.834, 9.854], [8.256, 6.749, 0.451], [8.367, 1.655, 9.813], [0.462, 6.566, 10.541], [5.729, 4.949, 0.932], [8.47, 3.37, 1.673], [2.513, 4.267, 10.115], [7.459, 1.697, 7.17], [7.646, 4.196, 9.85]], "Zr": [[9.546, 9.397, 6.747], [9.166, 2.265, 5.915], [4.987, 0.693, 0.93], [1.362, 3.586, 8.108], [2.407, 3.994, 2.838], [4.376, 8.688, 9.7], [4.568, 3.547, 10.397], [1.168, 9.399, 1.235], [7.173, 0.14, 8.758], [8.888, 6.723, 4.043], [5.519, 9.142, 3.363], [6.257, 0.857, 5.45], [6.249, 8.242, 6.525]]}}, "run_times": ["melt and quench on the learned potential PET-MAD-S 1.6 (with VASP's single points, to correct its pressure), 6 runs (98 to 103 atoms): 7,295 to 9,709 s each on 4 vCPUs (AMD EPYC).", "r²SCAN+rVV10 relaxation in VASP, 6 runs (98 to 103 atoms): 316 to 847 s each on 16 vCPUs (AMD EPYC, Intel Xeon).", "r²SCAN response to a field in VASP, 4 runs (98 to 103 atoms): 1,015 to 2,527 s each on 16 vCPUs (AMD EPYC, Intel Xeon).", "r²SCAN+rVV10 force constants in VASP, 4 runs (98 to 103 atoms): 490 to 752 s each on 16 vCPUs (AMD EPYC, Intel Xeon).", "r²SCAN+rVV10 elastic constants in VASP, 6 runs (98 to 103 atoms): 912 to 1,348 s each on 16 vCPUs (AMD EPYC).", "HSE06 levels in VASP, 4 runs (98 to 103 atoms): 199 to 376 s each on 16 vCPUs (AMD EPYC, Intel Xeon).", "r²SCAN optical spectrum in VASP, 4 runs (98 to 103 atoms): 520 to 826 s each on 16 vCPUs (AMD EPYC)."]}